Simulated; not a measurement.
{"material": "amorphous Nd₀.₇Al₀.₃O₁.₅ on GaN", "family": "amorphous insulators on GaN and silicon carbide", "design": {"channel": "GaN", "host": "Nd", "guest": "Al", "share": 0.3, "nitrogen": 0}, "what": "one cell of amorphous Nd₀.₇Al₀.₃O₁.₅", "formula": "Al12Nd28O60", "method": "Quenched from the melt with the learned potential PET-MAD, which also gave the vibrations, and relaxed with its cell in r²SCAN (our DFT code). The gap with vibrations is from one snapshot, so its difference from the gap at rest is noisy. A gap is at Γ. It passes over one filled level for every 20 anions, and up to as many empty ones that are spread over fewer than ten atoms. The optical permittivity is from r²SCAN in VASP.", "check_against_measurements": {"summary": "Barriers for holes were compared with 18 photoemission values from three groups, mostly of simple oxides on GaN. A change of insulator within one group's values was 0.63 eV off, against 1.03 eV for predicting no change, but among the metal oxides alone it was hardly better than predicting no change. Barriers for electrons failed the same check (1.6 eV off, no better than no change), and oxynitrides, the interface's own dipole and the other properties are unchecked.", "properties": {"barrier for holes": {"bar": "missed, with an error in a change of 0.63 eV, where 0.5 was allowed and predicting no change gives 1.03", "least_change_taken_as_resolved": "0.65 eV"}}, "failed": {"barrier for electrons": "an error in a change of 1.63 eV, against a bar of 0.50 and 1.60 for predicting no change"}}, "known_limit": "Against 12 measured cases on GaN and SiC, ten of this method's conduction edges were within about 0.8 eV, as often high as low. MgO's was about 3 eV too low, and that of an oxide of Al and Ti 1.5 eV too high. So a change in the barrier for electrons between insulators was no better than predicting none. Where our DFT code holds a lanthanide's 4f shell in the core, it uses pslibrary's PAW files with an added f projector. That projector was set by agreement with VASP, so a repeat in VASP isn't wholly independent.", "caveats": ["The learned potential treated Nd as La. DFT has Nd with its 4f shell in the core, so the edges leave out any 4f levels.", "By our own rule, a cell is partly crystallised if its cations' strongest Bragg peak is over half a perfect crystal's. Glassy ones have 0.15 to 0.4 of it, and some lie between.", "The hybrid's gaps of these glasses can miss those of real films by about 2 eV either way. Silica's is 9.9 eV against a measured 8.9 (Afanas'ev and Stesmans, 2000), and MgO's barriers on GaN are 2.3 eV for holes and 0.1 for electrons, against a measured 1.2 and 2.8 (Supardan and colleagues, 2019)."], "quench_ps": 13.8, "partly_crystallised": false, "density_g_cm3": 5.527, "optical_permittivity_zz": 3.611, "gap_ev": {"r2scan": 3.567, "hse06": 4.529, "dielectric_dependent_pbe0": 5.496, "dielectric_dependent_pbe0_with_vibrations": 5.145}, "cations": {"Al": {"anions_around": 4.0, "median_bond_angstrom": 1.765}, "Nd": {"anions_around": 6.321, "median_bond_angstrom": 2.404}}, "largest_force_left_ev_angstrom": 0.027, "structure_from_learned_potential": {"lattice_angstrom": [[11.871, 0.0, 0.0], [0.0, 11.871, 0.0], [0.0, 0.0, 11.871]], "sites_fractional": [["Nd", 0.3914, 0.2881, 0.5189], ["Nd", 0.1499, 0.1958, 0.2625], ["O", 0.866, 0.9994, 0.7717], ["Al", 0.9645, 0.1038, 0.0523], ["Al", 0.8534, 0.265, 0.1965], ["O", 0.8226, 0.8999, 0.2573], ["Nd", 0.8569, 0.5658, 0.4723], ["Al", 0.7604, 0.0684, 0.697], ["O", 0.5608, 0.1505, 0.4083], ["O", 0.2405, 0.3347, 0.1554], ["Nd", 0.1044, 0.3785, 0.9819], ["O", 0.205, 0.7764, 0.1703], ["Nd", 0.8666, 0.3877, 0.7554], ["Al", 0.2417, 0.7931, 0.3138], ["O", 0.2337, 0.4207, 0.4592], ["O", 0.1428, 0.888, 0.3732], ["O", 0.1808, 0.7629, 0.9213], ["Nd", 0.41, 0.3287, 0.062], ["O", 0.6647, 0.4094, 0.7728], ["O", 0.5519, 0.7156, 0.2399], ["Nd", 0.1998, 0.0241, 0.5094], ["Nd", 0.5945, 0.8401, 0.8212], ["Nd", 0.905, 0.2192, 0.4972], ["O", 0.9393, 0.4024, 0.5397], ["O", 0.6687, 0.5376, 0.3425], ["O", 0.5051, 0.4266, 0.4572], ["O", 0.4308, 0.4871, 0.9271], ["O", 0.6916, 0.6044, 0.0996], ["Nd", 0.1644, 0.9256, 0.0461], ["O", 0.5803, 0.9038, 0.3985], ["Nd", 0.6449, 0.1134, 0.0102], ["O", 0.3736, 0.8533, 0.3409], ["Al", 0.579, 0.5544, 0.4652], ["O", 0.5043, 0.2155, 0.6694], ["Al", 0.6084, 0.2731, 0.7629], ["Nd", 0.9826, 0.7863, 0.285], ["Nd", 0.0435, 0.6221, 0.8233], ["Nd", 0.1328, 0.3464, 0.6211], ["O", 0.3399, 0.0003, 0.1052], ["Nd", 0.2366, 0.8442, 0.7511], ["O", 0.2252, 0.6551, 0.3698], ["O", 0.8674, 0.594, 0.6885], ["Nd", 0.6242, 0.4978, 0.9382], ["Nd", 0.1424, 0.4939, 0.2836], ["Al", 0.3217, 0.4439, 0.8313], ["Nd", 0.3681, 0.1366, 0.8069], ["O", 0.1106, 0.5387, 0.1002], ["O", 0.3246, 0.4378, 0.6831], ["O", 0.2184, 0.5318, 0.8928], ["O", 0.7947, 0.0445, 0.5518], ["O", 0.0608, 0.424, 0.7759], ["O", 0.2209, 0.0097, 0.8661], ["O", 0.6299, 0.0042, 0.7185], ["O", 0.6472, 0.6464, 0.8227], ["O", 0.9686, 0.5771, 0.3071], ["O", 0.5497, 0.2511, 0.902], ["O", 0.4961, 0.0134, 0.9145], ["Nd", 0.6155, 0.3245, 0.2967], ["Al", 0.5997, 0.5782, 0.2135], ["O", 0.1765, 0.6774, 0.6651], ["O", 0.7382, 0.8983, 0.9452], ["Nd", 0.3027, 0.5912, 0.5404], ["O", 0.2894, 0.3068, 0.8922], ["O", 0.5141, 0.464, 0.17], ["O", 0.9022, 0.7537, 0.4595], ["O", 0.2453, 0.183, 0.6467], ["Nd", 0.7159, 0.8037, 0.1241], ["Nd", 0.7369, 0.0204, 0.361], ["O", 0.0919, 0.9437, 0.6562], ["O", 0.7225, 0.7911, 0.6722], ["O", 0.0653, 0.0659, 0.1542], ["O", 0.7408, 0.2071, 0.7389], ["O", 0.8958, 0.7283, 0.1188], ["O", 0.9921, 0.3177, 0.2094], ["O", 0.5335, 0.2009, 0.1566], ["O", 0.9702, 0.9783, 0.9714], ["O", 0.9764, 0.2226, 0.6781], ["O", 0.5694, 0.9593, 0.1236], ["Al", 0.7247, 0.6434, 0.6949], ["Nd", 0.9082, 0.8418, 0.6286], ["O", 0.7572, 0.3699, 0.1597], ["O", 0.9079, 0.4801, 0.9335], ["O", 0.3669, 0.9594, 0.6443], ["O", 0.315, 0.1403, 0.3843], ["Nd", 0.4461, 0.0427, 0.2702], ["O", 0.6749, 0.5745, 0.5726], ["Nd", 0.0514, 0.0926, 0.7929], ["Al", 0.5011, 0.7802, 0.3627], ["Nd", 0.5295, 0.0181, 0.5625], ["Al", 0.4499, 0.9327, 0.0304], ["O", 0.0765, 0.1691, 0.4438], ["O", 0.435, 0.7975, 0.9723], ["O", 0.8336, 0.1465, 0.1047], ["O", 0.7936, 0.2156, 0.3265], ["Al", 0.8753, 0.9026, 0.8882], ["O", 0.4838, 0.6693, 0.4617], ["O", 0.9413, 0.7914, 0.8207], ["Nd", 0.2916, 0.6512, 0.0285], ["Nd", 0.8871, 0.5351, 0.121], ["O", 0.0164, 0.2033, 0.9561]]}, "structure_after_r2scan": {"lattice_angstrom": [[11.78, -0.16, -0.027], [-0.16, 11.73, -0.103], [-0.027, -0.103, 11.575]], "sites_fractional": [["Nd", 0.3927, 0.2861, 0.5185], ["Nd", 0.1506, 0.2053, 0.2669], ["O", 0.8716, 0.9859, 0.7611], ["Al", 0.9674, 0.1079, 0.051], ["Al", 0.8491, 0.2741, 0.1917], ["O", 0.8197, 0.9004, 0.2753], ["Nd", 0.8507, 0.5553, 0.4719], ["Al", 0.7624, 0.0654, 0.7016], ["O", 0.5456, 0.1708, 0.4112], ["O", 0.236, 0.3455, 0.1545], ["Nd", 0.1074, 0.3794, 0.9786], ["O", 0.212, 0.7743, 0.162], ["Nd", 0.8753, 0.3768, 0.7588], ["Al", 0.2407, 0.7916, 0.3096], ["O", 0.2252, 0.4091, 0.4486], ["O", 0.1389, 0.8849, 0.3663], ["O", 0.1902, 0.7639, 0.9136], ["Nd", 0.4073, 0.3321, 0.0628], ["O", 0.6771, 0.4049, 0.7742], ["O", 0.5595, 0.7233, 0.2464], ["Nd", 0.1968, 0.0227, 0.5057], ["Nd", 0.6006, 0.8327, 0.8251], ["Nd", 0.9021, 0.218, 0.487], ["O", 0.9379, 0.3976, 0.541], ["O", 0.6682, 0.5384, 0.3449], ["O", 0.4906, 0.4347, 0.4492], ["O", 0.4334, 0.4874, 0.9267], ["O", 0.696, 0.6118, 0.0996], ["Nd", 0.1646, 0.9238, 0.0428], ["O", 0.5727, 0.9212, 0.4016], ["Nd", 0.6452, 0.1224, 0.0084], ["O", 0.3717, 0.8575, 0.3428], ["Al", 0.5756, 0.5586, 0.4678], ["O", 0.5075, 0.2134, 0.6732], ["Al", 0.6112, 0.2703, 0.7742], ["Nd", 0.9753, 0.7858, 0.295], ["Nd", 0.056, 0.615, 0.8199], ["Nd", 0.1295, 0.3347, 0.6119], ["O", 0.3425, 0.996, 0.1044], ["Nd", 0.236, 0.8471, 0.7417], ["O", 0.2258, 0.6522, 0.3652], ["O", 0.8743, 0.5903, 0.6876], ["Nd", 0.6248, 0.49, 0.9466], ["Nd", 0.1332, 0.4954, 0.2775], ["Al", 0.3241, 0.4386, 0.8269], ["Nd", 0.3643, 0.1336, 0.8082], ["O", 0.1037, 0.5448, 0.0932], ["O", 0.3263, 0.428, 0.6743], ["O", 0.2238, 0.5288, 0.8895], ["O", 0.7683, 0.0732, 0.5455], ["O", 0.07, 0.4158, 0.7716], ["O", 0.2199, 0.0106, 0.8664], ["O", 0.6335, 0.99, 0.7165], ["O", 0.6498, 0.6392, 0.8328], ["O", 0.9601, 0.5757, 0.3018], ["O", 0.5435, 0.2624, 0.9122], ["O", 0.4989, 0.0151, 0.914], ["Nd", 0.6095, 0.3325, 0.2948], ["Al", 0.6028, 0.5848, 0.214], ["O", 0.1846, 0.6707, 0.6598], ["O", 0.7421, 0.8989, 0.9478], ["Nd", 0.3033, 0.5804, 0.5315], ["O", 0.2892, 0.3021, 0.8919], ["O", 0.516, 0.469, 0.1651], ["O", 0.9017, 0.7389, 0.4657], ["O", 0.2352, 0.1766, 0.6516], ["Nd", 0.7197, 0.8102, 0.1269], ["Nd", 0.7225, 0.036, 0.3481], ["O", 0.0912, 0.9357, 0.652], ["O", 0.7287, 0.7799, 0.6803], ["O", 0.0749, 0.0737, 0.1495], ["O", 0.7356, 0.1884, 0.7864], ["O", 0.9003, 0.7423, 0.1147], ["O", 0.9908, 0.3208, 0.2169], ["O", 0.5269, 0.2059, 0.1586], ["O", 0.9773, 0.9818, 0.9664], ["O", 0.9616, 0.2126, 0.6751], ["O", 0.5784, 0.9688, 0.1321], ["Al", 0.7285, 0.631, 0.7037], ["Nd", 0.9146, 0.819, 0.6397], ["O", 0.7554, 0.3752, 0.1416], ["O", 0.9224, 0.4779, 0.9289], ["O", 0.3621, 0.9688, 0.6397], ["O", 0.3072, 0.1431, 0.3816], ["Nd", 0.4402, 0.0468, 0.2736], ["O", 0.6741, 0.5633, 0.577], ["Nd", 0.0509, 0.0887, 0.7887], ["Al", 0.4999, 0.7885, 0.3685], ["Nd", 0.5313, 0.0314, 0.568], ["Al", 0.4579, 0.9331, 0.0336], ["O", 0.0743, 0.1642, 0.4461], ["O", 0.4508, 0.7928, 0.9779], ["O", 0.8337, 0.1434, 0.1084], ["O", 0.7809, 0.2319, 0.3238], ["Al", 0.8797, 0.8963, 0.8894], ["O", 0.4835, 0.6766, 0.4706], ["O", 0.9501, 0.7811, 0.8322], ["Nd", 0.2984, 0.6557, 0.0232], ["Nd", 0.8908, 0.5483, 0.1113], ["O", 0.0088, 0.2085, 0.9483]]}, "run_times": ["r²SCAN and HSE06 on the channel's crystal in our DFT code (4 atoms): 11 s on 16 vCPUs (Intel Xeon).", "melt, quench and vibrations of the glass with PET-MAD, 6 runs (100 atoms): 1,075 to 3,062 s each on 4 vCPUs (AMD EPYC, Intel Xeon).", "r²SCAN relaxation of the glass in our DFT code, 6 runs (100 atoms): 158 to 390 s each on 16 vCPUs (AMD EPYC, Intel Xeon).", "levels of the glass in our DFT code, once with HSE06 and twice with dielectric-dependent PBE0, 6 runs (100 atoms): 225 to 413 s each on 16 vCPUs (AMD EPYC, Intel Xeon).", "melt and quench of the insulator on the channel with PET-MAD, 10 runs (277 atoms): 815 to 1,832 s each on 16 vCPUs (AMD EPYC, Intel Xeon).", "r²SCAN relaxation of the stack in our DFT code, 10 runs (367 atoms): 494 to 1,113 s each on 16 vCPUs (Intel Xeon)."]}